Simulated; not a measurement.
{"series": "Au on Zn's site in different crystals, at a charge of +1, as a scatterer of heat", "what_changes": "the host, in order of its own conductivity", "about": "These values are gathered from the members' own records, and the series may have further members that aren't given here. A pair of members is compared in the methods that have both. The methods disagree on it if two put it in opposite orders, each by more than any stated margin, and it's otherwise too close to tell if one is within that margin. Signs are counted likewise. A percentage is null where the mean size is within the margin. Agreement between methods doesn't show that they're right.", "quantities": [{"quantity": "the thermal resistivity that 1e20 defects per cm³ add at 300 K, in m K/kW", "methods_and_checks": ["Each value is from VASP's force constants in that method, our T-matrix for one defect, and phono3py's Boltzmann equation, with our own sum over the three lowest branches. HSE06 and PBEsol take part of their force constants from r²SCAN, so the three aren't independent. Scattering by free carriers is left out, and for dopants that give them the measured added resistivity is typically four times r²SCAN's. For other impurities r²SCAN's is typically off by a factor of 1.6, either way. Both missed our pass mark of 1.5. Defects nearly always lower the conductivity, so the tally of signs says little here."], "members": [{"member": "ordered InGaZnO4", "r²SCAN": 15.7, "HSE06": 17.0, "PBEsol": 16.2}, {"member": "ZnO", "note": "In r²SCAN the guest has moved 0.6 Å off the site of the Zn that it replaces, so it isn't a plain substitution.", "r²SCAN": 19.4, "HSE06": 19.0, "PBEsol": 19.7}], "agreement": {"all methods": {"on_each_member's_sign": {"agree": 2, "disagree": 0}, "on_each_pair's_order": {"agree": 1, "disagree": 0}}, "HSE06 against r²SCAN": {"on_each_member's_sign": {"agree": 2, "disagree": 0}, "on_each_pair's_order": {"agree": 1, "disagree": 0}, "mean_difference": 0.45, "mean_absolute_difference_as_percent_of_the_mean_size": 4.8, "mean_absolute_difference_in_changes_between_members_as_percent_of_their_mean_size": 45.9}, "PBEsol against r²SCAN": {"on_each_member's_sign": {"agree": 2, "disagree": 0}, "on_each_pair's_order": {"agree": 1, "disagree": 0}, "mean_difference": 0.4, "mean_absolute_difference_as_percent_of_the_mean_size": 2.3, "mean_absolute_difference_in_changes_between_members_as_percent_of_their_mean_size": 5.4}}}, {"quantity": "the fall in the conductivity, as a mean over directions, at 300 K with 1e20 defects per cm³, in per cent", "methods_and_checks": ["Each value is from VASP's force constants in that method, our T-matrix for one defect, and phono3py's Boltzmann equation, with our own sum over the three lowest branches. HSE06 and PBEsol take part of their force constants from r²SCAN, so the three aren't independent. Scattering by free carriers is left out, and for dopants that give them the measured added resistivity is typically four times r²SCAN's. For other impurities r²SCAN's is typically off by a factor of 1.6, either way. Both missed our pass mark of 1.5. Defects nearly always lower the conductivity, so the tally of signs says little here."], "members": [{"member": "ordered InGaZnO4", "r²SCAN": 27.8, "HSE06": 30.2, "PBEsol": 27.4}, {"member": "ZnO", "note": "In r²SCAN the guest has moved 0.6 Å off the site of the Zn that it replaces, so it isn't a plain substitution.", "r²SCAN": 46.9, "HSE06": 49.4, "PBEsol": 46.4}], "agreement": {"margin": 1.0, "all methods": {"on_each_member's_sign": {"agree": 2, "disagree": 0}, "on_each_pair's_order": {"agree": 1, "disagree": 0}}, "HSE06 against r²SCAN": {"on_each_member's_sign": {"agree": 2, "disagree": 0}, "on_each_pair's_order": {"agree": 1, "disagree": 0}, "mean_difference": 2.45, "mean_absolute_difference_as_percent_of_the_mean_size": 6.6, "mean_absolute_difference_in_changes_between_members_as_percent_of_their_mean_size": 0.5}, "PBEsol against r²SCAN": {"on_each_member's_sign": {"agree": 2, "disagree": 0}, "on_each_pair's_order": {"agree": 1, "disagree": 0}, "mean_difference": -0.45, "mean_absolute_difference_as_percent_of_the_mean_size": 1.2, "mean_absolute_difference_in_changes_between_members_as_percent_of_their_mean_size": 0.5}}}, {"quantity": "the guest's mean stiffness against being moved alone, as a change in per cent from that of the atom that it replaces", "methods_and_checks": ["Each value is from VASP's force constants in that method, our T-matrix for one defect, and phono3py's Boltzmann equation, with our own sum over the three lowest branches. HSE06 and PBEsol take part of their force constants from r²SCAN, so the three aren't independent. Scattering by free carriers is left out, and for dopants that give them the measured added resistivity is typically four times r²SCAN's. For other impurities r²SCAN's is typically off by a factor of 1.6, either way. Both missed our pass mark of 1.5."], "members": [{"member": "ordered InGaZnO4", "r²SCAN": 127.0, "HSE06": 148.0, "PBEsol": 135.0}, {"member": "ZnO", "note": "In r²SCAN the guest has moved 0.6 Å off the site of the Zn that it replaces, so it isn't a plain substitution.", "r²SCAN": 31.0, "HSE06": 55.0, "PBEsol": 37.0}], "agreement": {"margin": 2.0, "all methods": {"on_each_member's_sign": {"agree": 2, "disagree": 0}, "on_each_pair's_order": {"agree": 1, "disagree": 0}}, "HSE06 against r²SCAN": {"on_each_member's_sign": {"agree": 2, "disagree": 0}, "on_each_pair's_order": {"agree": 1, "disagree": 0}, "mean_difference": 22.5, "mean_absolute_difference_as_percent_of_the_mean_size": 28.5, "mean_absolute_difference_in_changes_between_members_as_percent_of_their_mean_size": 3.1}, "PBEsol against r²SCAN": {"on_each_member's_sign": {"agree": 2, "disagree": 0}, "on_each_pair's_order": {"agree": 1, "disagree": 0}, "mean_difference": 7.0, "mean_absolute_difference_as_percent_of_the_mean_size": 8.9, "mean_absolute_difference_in_changes_between_members_as_percent_of_their_mean_size": 2.1}}}]}